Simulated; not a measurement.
{"formula": "Y", "space_group": "P6_3/mmc", "property": "the elastic constants, and the bulk, shear and Young's moduli, in HSE06+D3", "method": {"name": "small strains in HSE06, starting from the crystal as relaxed in HSE06+D3", "program": "dft", "run_in": "HSE06+D3", "in_general": "The crystal is relaxed in HSE06, with D3 dispersion if its ground state is in HSE06+D3 or has layers, chains or molecules, and strained slightly along each independent direction, in its magnetic order. Each cell's atoms are relaxed on a coarse k-mesh, and r²SCAN's change of stress on a fine one corrects for that, except in magnetic, correlated or nearly gapless insulators. The moduli are Hill's means at 0 K. The DFT code relaxes the crystal and each strained cell's atoms, and gives the stresses. Our own scripts combine them and fit the constants."}, "caution": "Some of these results are doubtful; see the notes after them.", "values": {"bulk_modulus_in_HSE06+D3_in_GPa": 43, "shear_modulus_in_HSE06+D3_in_GPa": 32, "Young's_modulus_in_HSE06+D3_in_GPa": 77}, "structure": {"cell": {"a": 3.58, "c": 5.721}, "sites": [["Y", "2c", "1/3", "2/3", 0.25]], "relaxed_in": "HSE06+D3", "starting_structure": "a measured one from the Crystallography Open Database"}, "notes_on_the_results": {"notes": ["The DFT code strained the relaxed crystal in HSE06+D3. Its largest moment is 0.32 μB. Its stresses are corrected for a coarse k-mesh by runs of r²SCAN+rVV10. r²SCAN has next to no gap there, so that correction is rough. HSE06 is poor for d metals. In a magnetic alloy or element, HSE06+D3 has several states of the d orbitals, and one of lower symmetry may lie below this one. In our tests in HSE06 one did in four of eight such metals, by 0.04 to 0.21 eV per atom.", "Elastic constants in GPa (atoms relaxed under strains of about 2%, x along a and y in the plane of a and b, averaged over magnetic domains): C₁₁ = 94.5, C₁₂ = 30.2, C₁₃ = 16.3, C₃₃ = 80.5, C₄₄ = 30.1.", "A polycrystal, by Hill's mean: bulk modulus 43.5 GPa, shear modulus 32.1 GPa, Young's modulus 77.3 GPa, Poisson's ratio 0.20.", "With 432 k-points on the coarse mesh in place of 225, the bulk and shear moduli are 43.5 and 32.0 GPa, and single strains' stiffnesses move by up to 1%.", "Held at the hybrid's lattice and not its own, and with its atoms relaxed, r²SCAN+rVV10 gives a bulk modulus of 46.9 GPa and a shear modulus of 29.4 GPa."], "on_the_method": {"caveats": ["The DFT code strained the relaxed crystal in HSE06+D3. Its largest moment is 0.32 μB. Its stresses are corrected for a coarse k-mesh by runs of r²SCAN+rVV10.", "With 432 k-points on the coarse mesh in place of 225, the bulk and shear moduli are 43.5 and 32.0 GPa, and single strains' stiffnesses move by up to 1%.", "r²SCAN has next to no gap there, so that correction is rough. HSE06 is poor for d metals. In a magnetic alloy or element, HSE06+D3 has several states of the d orbitals, and one of lower symmetry may lie below this one. In our tests in HSE06 one did in four of eight such metals, by 0.04 to 0.21 eV per atom."]}}, "run_times": {"this_calculation": ["r²SCAN+rVV10 relaxation in a fixed cell for the elastic constants, 5 runs (4 atoms, 3,087 k-points, spin-polarised): from 67 s to 3.3 min (both of those: 4 steps) on 16 vCPUs, summing to 11 min.", "HSE06+D3 relaxation in a fixed cell for the elastic constants, 5 runs (4 atoms, 225 k-points, spin-polarised): from 4.8 min to 15 min (both of those: 3 steps) on 16 vCPUs, summing to 54 min.", "r²SCAN+rVV10 single point for the elastic constants, 10 runs (4 atoms, 225 k-points, spin-polarised): 33 to 68 s each on 4 vCPUs (Intel Xeon), summing to 8.4 min.", "r²SCAN+rVV10 single point for the elastic constants, 13 runs (4 atoms, spin-polarised): from 8 s (432 k-points) to 61 s (3,087 k-points) on 16 vCPUs, summing to 5.6 min.", "HSE06+D3 single point for the elastic constants, 4 runs (4 atoms, 432 k-points, spin-polarised): 11 to 35 min each on 16 vCPUs, summing to 76 min.", "Together these used 39 vCPU-hours."]}}